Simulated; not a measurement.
{"formula": "C14H9BrO3S", "space_group": "P2_1", "property": "effective masses", "method": {"name": "r²SCAN+rVV10 without spin–orbit coupling or phonons, as the bare bands' conductivity masses, averaged over each edge's carriers at 300 K", "program": "The DFT code and BoltzTraP2 26.3.1"}, "notes": ["A carrier's mass is the harmonic mean over directions.", "The distance to the next band is the least at one k-point, among the states within 0.1 eV of the edge.", "A density-of-states mass gives the effective density of states at 300 K, and can lie under the conductivity mass where a band isn't parabolic.", "Coordinates of k are in the reciprocal axes of the conventional cell.", "The remaining notes are on the crystal's structure and ground state.", "In a crystal of molecules, the gap in r²SCAN+rVV10 was typically 35 to 45% narrower than by G₀W₀ in our tests."], "caution": "Some of these results are doubtful; see the notes after them.", "values": {"electron_mass_mₑ": 23, "electron_masses_by_direction_mₑ": {"along b": 22, "at 29° from the normal to the bc plane": 22, "at 15° from [10−1]": 25}, "electron_density_of_states_mass_mₑ": 12, "effective_density_of_conduction_states_at_300_K_per_cm3": 1.1e+21, "conduction_bottom_at": "zone-boundary point k = (0.5, 0, −0.5)", "distance_to_the_next_conduction_band_eV": 0.0, "hole_mass_mₑ": 13, "hole_masses_by_direction_mₑ": {"at 2° from a": 5.9, "at 2° from the normal to the ab plane": 31, "along b": 40}, "hole_density_of_states_mass_mₑ": 11, "effective_density_of_valence_states_at_300_K_per_cm3": 8.9e+20, "valence_top_at": "Γ", "distance_to_the_next_valence_band_eV": 0.0}, "structure": {"cell": {"a": 3.83, "b": 10.77, "c": 14.601, "beta": 95.36}, "sites": [["C", "2a", 0.0536, 0, 0.1934], ["C", "2a", 0.0635, 0.0742, 0.5193], ["C", "2a", 0.0698, 0.0138, 0.3595], ["C", "2a", 0.1427, 0.0597, 0.6138], ["C", "2a", 0.1491, 0.9345, 0.1114], ["C", "2a", 0.168, 0.9531, 0.285], ["C", "2a", 0.1662, 0.9877, 0.4552], ["C", "2a", 0.2183, 0.9024, 0.9459], ["C", "2a", 0.2911, 0.8203, 0.0914], ["C", "2a", 0.3271, 0.9542, 0.6415], ["C", "2a", 0.3307, 0.8013, -0.0026], ["C", "2a", 0.3561, 0.8804, 0.4859], ["C", "2a", 0.3905, 0.2997, 0.2786], ["C", "2a", 0.4295, 0.8668, 0.5789], ["H", "2a", 0.0833, 0.6548, 0.5065], ["H", "2a", 0.1003, 0.5938, 0.6538], ["H", "2a", 0.0608, 0.1267, 0.6629], ["H", "2a", 0.1205, 0.3076, 0.2484], ["H", "2a", 0.2258, 0.9154, 0.8728], ["H", "2a", 0.3398, 0.8733, 0.2912], ["H", "2a", 0.4353, 0.7176, 0.9696], ["H", "2a", 0.4427, 0.8122, 0.4383], ["H", "2a", 0.4655, 0.7282, 0.7553], ["O", "2a", 0.1173, 0.5977, 0.8184], ["O", "2a", 0.3953, 0.2722, 0.375], ["O", "2a", 0.4361, 0.9182, 0.7286], ["S", "2a", 0.0652, 0.0177, 0.0105], ["Br", "2a", 0.416, 0.6908, 0.1754]], "relaxed_in": "r²SCAN+rVV10", "starting_structure": "a measured one from the Crystallography Open Database"}, "ground_state": {"method": "r²SCAN+rVV10", "program": "dft", "energy_above_hull_meV_per_atom": 304, "magnetic_order": "none"}, "notes_on_the_results": {"notes": ["HSE06 puts the conduction bottom at Γ, so the electrons' masses may differ from these.", "The remaining notes are on the crystal's structure and ground state.", "Its volume ends 7% smaller than in the measured structure from which it began. The calculation leaves out thermal and zero-point expansion."], "on_the_method": {"known_error": "We have no test on crystals of molecules or on bands as narrow as its electrons' and holes', whose masses depend strongly on the functional, and whose real carriers often hop as small polarons."}}, "run_times": {"this_property": ["r²SCAN+rVV10 single point with band energies, 5 runs (56 atoms, 20 k-points): from 12 s (bands at 1 k-point) to 2.1 min (bands at 320 k-points) on 16 vCPUs (Intel Xeon), summing to 5.7 min.", "BoltzTraP2, band interpolation and Boltzmann transport (56 atoms, 5 bands, 137 irreducible k-points): 2 s on 4 vCPUs (AMD EPYC).", "Together these used 92 vCPU-minutes."]}}